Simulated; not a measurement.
{"formula": "AlSe", "space_group": "P6_3/mmc", "property": "infrared spectrum", "method": {"name": "r²SCAN+rVV10, from the harmonic vibrations at Γ and the Born charges, with the response to a field in r²SCAN", "program": "dft", "known_error": "In our tests of r²SCAN on 200 measured infrared and Raman lines of 41 crystals, half of the frequencies were within 1.6% and nine in ten within 7%, soft ones worst, but no intensity was compared with a measurement."}, "notes": ["Only a few kinds of bond are examined in naming a mode's motion, so it may also stretch others.", "The lines are at their harmonic, transverse frequencies. Stability away from Γ wasn't calculated. Intensities are areas, averaged over directions and for a mole of the formula as it's written. A relative one has the largest as 100, and is null where symmetry forbids the line. Brackets give the direction of the field that is absorbed. Only the main shares of the kinetic energy are given.", "The remaining notes are on the crystal's structure and ground state.", "The gap in r²SCAN+rVV10 is typically 20 to 30% too narrow, by our tests."], "values": {"infrared_active_lines": 2, "strongest_line_cm-1": 298, "its_intensity_km_per_mol": 422, "total_intensity_km_per_mol": 464, "highest_polar_longitudinal_frequency_cm-1": 349, "lines": [{"frequency_cm-1": 20, "symmetry": "E2g", "relative_intensity": null, "raman_active": true, "kinetic_energy": "Se 74%, Al 26%"}, {"frequency_cm-1": 42, "symmetry": "B1g", "relative_intensity": null, "raman_active": false, "kinetic_energy": "Se 74%, Al 26%"}, {"frequency_cm-1": 63, "symmetry": "E2u", "relative_intensity": null, "raman_active": false, "kinetic_energy": "Se 78%, Al 22%"}, {"frequency_cm-1": 65, "symmetry": "E1g", "relative_intensity": null, "raman_active": true, "kinetic_energy": "Se 78%, Al 22%"}, {"frequency_cm-1": 129, "symmetry": "B2u", "relative_intensity": null, "raman_active": false, "kinetic_energy": "Se 94%"}, {"frequency_cm-1": 135, "symmetry": "A1g", "relative_intensity": null, "raman_active": true, "kinetic_energy": "Se 94%"}, {"frequency_cm-1": 298, "symmetry": "E2g", "relative_intensity": null, "raman_active": true, "kinetic_energy": "Al 74%, Se 26%", "motion": "stretches Al–Se"}, {"frequency_cm-1": 298, "symmetry": "E1u (⊥ c)", "relative_intensity": 100, "raman_active": false, "kinetic_energy": "Al 75%, Se 25%", "motion": "stretches Al–Se"}, {"frequency_cm-1": 301, "symmetry": "E1g", "relative_intensity": null, "raman_active": true, "kinetic_energy": "Al 78%, Se 22%", "motion": "stretches Al–Se"}, {"frequency_cm-1": 301, "symmetry": "E2u", "relative_intensity": null, "raman_active": false, "kinetic_energy": "Al 78%, Se 22%", "motion": "stretches Al–Se"}, {"frequency_cm-1": 321, "symmetry": "A2u (∥ c)", "relative_intensity": 10, "raman_active": false, "kinetic_energy": "Al 75%, Se 25%"}, {"frequency_cm-1": 333, "symmetry": "B1g", "relative_intensity": null, "raman_active": false, "kinetic_energy": "Al 74%, Se 26%"}, {"frequency_cm-1": 461, "symmetry": "A1g", "relative_intensity": null, "raman_active": true, "kinetic_energy": "Al 94%"}, {"frequency_cm-1": 461, "symmetry": "B2u", "relative_intensity": null, "raman_active": false, "kinetic_energy": "Al 94%"}]}, "structure": {"cell": {"a": 3.746, "c": 16.481}, "sites": [["Al", "4f", "1/3", "2/3", 0.1718], ["Se", "4f", "1/3", "2/3", 0.6023]], "relaxed_in": "r²SCAN+rVV10", "starting_structure": "a calculated one from the Alexandria database"}, "ground_state": {"method": "r²SCAN+rVV10", "program": "dft", "energy_above_hull_meV_per_atom": 11, "magnetic_order": "none"}, "notes_on_the_results": {"notes": ["By symmetry, the optical modes are 2A1g + 2E1g + 2E2g, seen in Raman spectra alone; A2u + E1u, seen in infrared spectra alone; and 2B1g + 2B2u + 2E2u, seen in neither.", "The Born charges, as means over directions and each element's atoms, are 1.70 for Al and −1.70 for Se. A line's dipole needn't follow from the mean Born charges, since their principal values run from 0.93 to 2.09 for Al and from −2.09 to −0.93 for Se."]}, "run_times": {"this_property": ["r²SCAN+rVV10 finite-difference Γ-point phonons with their ground state (8 atoms, 98 k-points): 7 s on 16 vCPUs (AMD EPYC).", "r²SCAN DFPT permittivity and Born charges with their ground state (8 atoms, 98 k-points, further k-points of its own for the field's response): 42 s on 4 vCPUs (AMD EPYC).", "Together these used 4.7 vCPU-minutes."]}}